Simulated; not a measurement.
{"formula": "NaSn(CO3)(PO4)", "space_group": "P2_1/m", "property": "effective masses", "method": {"name": "r²SCAN without spin–orbit coupling or phonons, as the bare bands' conductivity masses, averaged over each edge's carriers at 300 K", "program": "The DFT code and BoltzTraP2 26.3.1", "known_error": "We have no test on bands as narrow as its holes', whose masses depend strongly on the functional, and whose real carriers often hop as small polarons, while in our tests the electrons' masses of 12 semiconductors were 8% off HSE06's."}, "notes": ["A carrier's mass is the harmonic mean over directions.", "The distance to the next band is the least at one k-point, among the states within 0.1 eV of the edge.", "A density-of-states mass gives the effective density of states at 300 K, and can lie under the conductivity mass where a band isn't parabolic.", "Values are capped at 50 mₑ. A heavier mass is only rough, and the interpolation's noise can make it far too light.", "Coordinates of k are in the reciprocal axes of the conventional cell.", "The remaining notes are on the crystal's structure and ground state.", "The gap in r²SCAN is typically 20 to 30% too narrow, by our tests."], "caution": "Some of these results are doubtful; see the notes after them.", "values": {"electron_mass_mₑ": 0.7, "electron_masses_by_direction_mₑ": {"along b": 0.52, "at 7° from [101]": 0.82, "at 21° from the normal to the bc plane": 0.86}, "electron_density_of_states_mass_mₑ": 0.7, "effective_density_of_conduction_states_at_300_K_per_cm3": 1.5e+19, "conduction_bottom_at": "Γ", "distance_to_the_next_conduction_band_eV": 0.88, "hole_mass_mₑ": 40, "hole_masses_by_direction_mₑ": {"along a": 27, "along c": 42, "along b": "over 50"}, "hole_density_of_states_mass_mₑ": 30, "effective_density_of_valence_states_at_300_K_per_cm3": 4.1e+21, "valence_top_at": "zone-boundary point k = (0.5, 0.5, 0)", "distance_to_the_next_valence_band_eV": 0.0}, "structure": {"cell": {"a": 5.009, "b": 6.489, "c": 9.135, "beta": 88.77}, "sites": [["Na", "2e", 0.0737, 0.25, 0.1126], ["Sn", "2e", 0.7608, 0.25, 0.6628], ["C", "2e", 0.6077, 0.25, 0.927], ["P", "2e", 0.2848, 0.25, 0.4266], ["O", "2e", 0.1277, 0.25, 0.5713], ["O", "2e", 0.4478, 0.25, 0.8153], ["O", "2e", 0.5825, 0.25, 0.4656], ["O", "2e", 0.5365, 0.25, 0.0569], ["O", "2e", 0.8658, 0.25, 0.885], ["O", "4f", 0.2177, 0.0648, 0.3295]], "relaxed_in": "r²SCAN", "starting_structure": "a calculated one from the Materials Project"}, "ground_state": {"method": "r²SCAN", "program": "dft", "energy_above_hull_meV_per_atom": 33, "magnetic_order": "none"}, "notes_on_the_results": {"notes": ["Holes, whose edge lies at the zone-boundary point k = (0.5, 0.5, 0): 27.1 mₑ along a, 42.0 along c and 73 along b, with a harmonic mean of 40.4. Their density-of-states mass, with all bands and valleys, is 29.9 mₑ. Two bands meet at the edge, to within 5 meV.", "HSE06 puts the valence top at zone-boundary point k = (0.5, 0, 0.5), so the holes' masses may differ from these.", "The remaining notes are on the crystal's structure and ground state.", "The crystal's relaxation moved far from the starting structure."]}, "run_times": {"this_property": ["r²SCAN single point with band energies, 5 runs (22 atoms, 36 k-points): from 7 s (bands at 196 k-points) to 49 s (bands at 320 k-points) on 16 vCPUs, summing to 2.2 min.", "BoltzTraP2, band interpolation and Boltzmann transport (22 atoms, 4 bands, 423 irreducible k-points): 4 s on 4 vCPUs (AMD EPYC).", "Together these used 35 vCPU-minutes."]}}